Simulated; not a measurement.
{"formula": "C6H4AgN3O3", "space_group": "P2_1/c", "property": "electric field gradients and quadrupole couplings", "method": {"name": "r²SCAN+rVV10", "program": "dft", "known_error": "In our tests on 74 crystals, 83 quadrupole couplings of various elements lay typically 10% from the measured ones, and within 25% four times in five, though small ones can be far off."}, "notes": ["The gradients are for atoms at rest. Vzz is the tensor's principal value of largest size. A coupling is the size of eQVzz/h, for the isotope's tabulated quadrupole moment Q (Stone, IAEA, INDC(NDS)-0833, 2021). A site's number counts its element's sites in the structure's order.", "Our tests had no ²H, and no ¹⁴N in a molecule. Where water or a CH₃, NH₃ or NH₄ group turns, a measured coupling is an average, and can be far smaller.", "The remaining notes are on the crystal's structure and ground state.", "Another structure of this formula may hold other molecules, as an isomer does, and then isn't a form of the same compound.", "r²SCAN+rVV10 puts Cu's and Ag's filled d levels too high, so such a compound's gap is typically 0.6 to 1.1 eV too narrow, and can close."], "caution": "Some of these results are doubtful; see the notes after them.", "structure": {"cell": {"a": 7.104, "b": 7.145, "c": 15.535, "beta": 108.16}, "sites": [["Ag", "4e", 0.2417, 0.1797, 0.1173], ["C", "4e", 0.0529, 0.1894, 0.9039], ["C", "4e", 0.1396, 0.0057, 0.3566], ["C", "4e", 0.1457, 0.1321, 0.4253], ["C", "4e", 0.2198, 0.6705, 0.8813], ["C", "4e", 0.3075, 0.5749, 0.0366], ["C", "4e", 0.3042, 0.7117, 0.9725], ["O", "4e", 0.2495, 0.1642, 0.7582], ["O", "4e", 0.4688, 0.0165, 0.8655], ["O", "4e", 0.4702, 0.5841, 0.7599], ["N", "4e", 0.0311, 0.5492, 0.6138], ["N", "4e", 0.229, 0.095, 0.5143], ["N", "4e", 0.417, 0.0885, 0.7875], ["H", "4e", 0.0737, 0.0445, 0.2864], ["H", "4e", 0.2185, 0.7741, 0.8304], ["H", "4e", 0.3686, 0.6526, 0.4945], ["H", "4e", 0.376, 0.5997, 0.1085]], "relaxed_in": "r²SCAN+rVV10", "starting_structure": "a measured one from the Crystallography Open Database"}, "values": {"sites": {"Ag": {"Vzz_1e21_V_per_m2": -9.7, "asymmetry": 0.09}, "C1": {"Vzz_1e21_V_per_m2": -3.62, "asymmetry": 0.06}, "C2": {"Vzz_1e21_V_per_m2": 3.52, "asymmetry": 0.28}, "C3": {"Vzz_1e21_V_per_m2": -1.78, "asymmetry": 0.05}, "C4": {"Vzz_1e21_V_per_m2": 4.13, "asymmetry": 0.06}, "C5": {"Vzz_1e21_V_per_m2": 3.08, "asymmetry": 0.87}, "C6": {"Vzz_1e21_V_per_m2": 3.68, "asymmetry": 0.12}, "O1": {"Vzz_1e21_V_per_m2": 21.5, "asymmetry": 0.75, "isotope": "17O", "quadrupole_coupling_size_MHz": 13.3, "highest_NQR_line_MHz": 3.66}, "O2": {"Vzz_1e21_V_per_m2": 21.8, "asymmetry": 0.71, "isotope": "17O", "quadrupole_coupling_size_MHz": 13.5, "highest_NQR_line_MHz": 3.74}, "O3": {"Vzz_1e21_V_per_m2": 21.1, "asymmetry": 0.88, "isotope": "17O", "quadrupole_coupling_size_MHz": 13.1, "highest_NQR_line_MHz": 3.52}, "N1": {"Vzz_1e21_V_per_m2": -6.41, "asymmetry": 0.18, "Vzz_axis": "towards a neighbouring C", "isotope": "14N", "quadrupole_coupling_size_MHz": 3.17, "highest_NQR_line_MHz": 2.52}, "N2": {"Vzz_1e21_V_per_m2": -7.23, "asymmetry": 0.15, "Vzz_axis": "at 55° to its shortest bond (to C)", "isotope": "14N", "quadrupole_coupling_size_MHz": 3.57, "highest_NQR_line_MHz": 2.81}, "N3": {"Vzz_1e21_V_per_m2": -0.31, "asymmetry": 0.95, "Vzz_axis": "at 88° to its shortest bond (to O)", "isotope": "14N", "quadrupole_coupling_size_MHz": 0.151, "highest_NQR_line_MHz": 0.149}, "H1": {"Vzz_1e21_V_per_m2": 2.87, "asymmetry": 0.07, "isotope": "2H", "quadrupole_coupling_size_MHz": 0.198, "highest_NQR_line_MHz": 0.152}, "H2": {"Vzz_1e21_V_per_m2": 2.88, "asymmetry": 0.03, "isotope": "2H", "quadrupole_coupling_size_MHz": 0.199, "highest_NQR_line_MHz": 0.151}, "H3": {"Vzz_1e21_V_per_m2": 2.84, "asymmetry": 0.03, "isotope": "2H", "quadrupole_coupling_size_MHz": 0.196, "highest_NQR_line_MHz": 0.148}, "H4": {"Vzz_1e21_V_per_m2": 2.76, "asymmetry": 0.07, "isotope": "2H", "quadrupole_coupling_size_MHz": 0.19, "highest_NQR_line_MHz": 0.146}}}, "ground_state": {"method": "r²SCAN+rVV10", "program": "dft", "energy_above_hull_meV_per_atom": 514, "magnetic_order": "none"}, "notes_on_the_results": {"notes": ["By Löwdin's projections, N1's p orbital along the axis of Vzz holds 1.48 electrons, and the two across it 1.15 each on average; N2's p orbital along the axis of Vzz holds 1.57 electrons, and the two across it 1.18 each on average; N3's p orbital along the axis of Vzz holds 1.16 electrons, and the two across it 0.98 each on average. These counts move charge from anions to cations, so they compare only between sites with like neighbours, and to about 0.03 electron. In our tests such counts followed large changes of a gradient, but not always those of about 10%.", "Where the asymmetry is near 1, Vzz's sign and axis say little.", "The remaining notes are on the crystal's structure and ground state.", "Another structure of this formula, a measured one (COD 2017939) in space group P-1, lies 290 meV per atom below the crystal."]}, "run_times": {"this_property": ["r²SCAN+rVV10 single point with electric field gradients (68 atoms, 60 k-points): 33 s on 16 vCPUs (AMD EPYC).", "r²SCAN+rVV10 single point (68 atoms, 60 k-points): 57 s on 16 vCPUs (Intel Xeon).", "Together these used 24 vCPU-minutes."]}}